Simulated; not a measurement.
{"formula": "PbTe", "space_group": "Fm-3m", "property": "the optical frequencies, with the atoms that move in each", "method": {"name": "lattice dynamics at Γ, starting from the crystal as relaxed in r²SCAN", "program": "our DFT code", "run_in": "r²SCAN", "as_run": ["Our DFT code calculated the vibrations at Γ by perturbation theory in r²SCAN, for the relaxed crystal."], "by_quantity": ["highest phonon at Γ without LO–TO splitting: r²SCAN; too near zero to be told from an imaginary frequency"], "in_general": "The harmonic frequencies at the zone centre of the primitive cell are calculated in the ground state's own method and magnetic order, for a metal or an insulator. They leave out the longitudinal shift, anharmonicity and the rest of the zone, so they can't show that a crystal is stable. Against 15 or more crystals' measurements, r²SCAN's and HSE06's highest frequency was typically 2 or 3% off, more if soft. Our DFT code gives the force constants, or VASP the forces on displaced atoms, from which our own scripts take them. The scripts impose the crystal's symmetry and the acoustic sum rule, and find the modes."}, "notes": ["Our DFT code calculated the vibrations at Γ by perturbation theory in r²SCAN, for the relaxed crystal."], "caution": "Some of these results are doubtful; see the notes after them.", "values": {"lowest_optical_vibration_at_Γ_in_cm⁻¹": 18, "highest_vibration_at_Γ_without_the_longitudinal_shift_in_cm⁻¹": 18}, "structure": {"cell": {"a": 6.536}, "sites": [["Pb", "4a", 0, 0, 0], ["Te", "4b", 0.5, 0.5, 0.5]], "relaxed_in": "r²SCAN", "starting_structure": "a measured one from the Crystallography Open Database"}, "notes_on_the_results": {"notes": ["Optical vibrations at Γ in cm⁻¹: 18 (×3). Its kinetic energy is 62% Te and 38% Pb. In a polar crystal these are the transverse frequencies.", "The lowest frequency is too near zero to tell whether the crystal would distort, since for such a vibration a real one under 20 cm⁻¹ can't be told from an imaginary one.", "Each element's frequency in cm⁻¹, if one of its atoms moved in every primitive cell, all in step, with the other atoms held, as a root mean square over sites and directions: Pb 11 and Te 14. The root mean square of all the frequencies at Γ, with the three acoustic ones as zero, is 13 cm⁻¹."], "on_the_method": {"caveats": ["The lowest frequency is too near zero to tell whether the crystal would distort, since for such a vibration a real one under 20 cm⁻¹ can't be told from an imaginary one."]}}, "run_times": {"this_calculation": ["Our DFT code, r²SCAN DFPT Γ-point phonons with their ground state, 2 runs (2 atoms): 41 s (7×7×7 k-mesh) and 83 s (11×11×11 k-mesh) on 4 vCPUs (Intel Xeon)."]}}